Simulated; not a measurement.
{"formula": "Ba2(CN2)Cl2", "space_group": "C2/m", "property": "effective masses", "method": {"name": "r²SCAN+rVV10 without spin–orbit coupling or phonons, as the bare bands' conductivity masses, averaged over each edge's carriers at 300 K", "program": "The DFT code and BoltzTraP2 26.3.1", "known_error": "We have no test on bands as narrow as its holes', whose masses depend strongly on the functional, and whose real carriers often hop as small polarons, while in our tests the electrons' masses of 12 semiconductors were 8% off HSE06's."}, "notes": ["A carrier's mass is the harmonic mean over directions.", "The distance to the next band is the least at one k-point, among the states within 0.1 eV of the edge.", "Coordinates of k are in the reciprocal axes of the conventional cell.", "The remaining notes are on the crystal's structure and ground state.", "The gap in r²SCAN+rVV10 is typically 20 to 30% too narrow, by our tests."], "values": {"electron_mass_mₑ": 0.68, "electron_masses_by_direction_mₑ": {"along b": 0.61, "at 4° from [101]": 0.66, "at 20° from [10−1]": 0.82}, "electron_density_of_states_mass_mₑ": 0.67, "effective_density_of_conduction_states_at_300_K_per_cm3": 1.4e+19, "conduction_bottom_at": "Γ", "distance_to_the_next_conduction_band_eV": 0.53, "hole_mass_mₑ": 9.4, "hole_masses_by_direction_mₑ": {"at 2° from a": 6.2, "along b": 7.6, "at 2° from the normal to the ab plane": 40}, "hole_density_of_states_mass_mₑ": 18, "effective_density_of_valence_states_at_300_K_per_cm3": 2e+21, "valence_top_at": "zone-boundary point k = (0.5, 0.5, −0.5)", "distance_to_the_next_valence_band_eV": 0.0}, "structure": {"cell": {"a": 10.008, "b": 4.559, "c": 7.557, "beta": 97.31}, "sites": [["Ba", "4i", 0.3224, 0, 0.229], ["C", "2a", 0, 0, 0], ["N", "4i", 0.1119, 0, 0.9485], ["Cl", "4i", 0.3662, 0, 0.6519]], "relaxed_in": "r²SCAN+rVV10", "starting_structure": "a calculated one, made by putting other elements into a structure from the Materials Project or the Crystallography Open Database and relaxing it with the learned potential PET-OMat"}, "ground_state": {"method": "r²SCAN+rVV10", "program": "dft", "energy_above_hull_meV_per_atom": 0, "magnetic_order": "none"}, "run_times": {"this_property": ["r²SCAN+rVV10 single point with band energies (7 atoms, 60 k-points, bands at 94 k-points): 21 s on 4 vCPUs (Intel Xeon).", "r²SCAN+rVV10 single point with band energies, 4 runs (7 atoms, 60 k-points): from 10 s to 18 s (both of those: bands at 320 k-points) on 16 vCPUs (Intel Xeon), summing to 56 s.", "BoltzTraP2, band interpolation and Boltzmann transport (7 atoms, 3 bands, 615 irreducible k-points): 8 s on 4 vCPUs (AMD EPYC).", "Together these used 17 vCPU-minutes."]}}